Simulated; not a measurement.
{"formula": "Sn2Se2S", "space_group": "Cmc2_1", "property": "plasma frequency and Fermi velocity", "method": {"name": "r²SCAN+rVV10", "program": "The DFT code and BoltzTraP2 26.3.1", "known_error": "In our tests on 28 metals, its plasma frequencies missed the measured ones by 13% in the median and were mostly too high, most of all in the magnets Fe and FeSn, at 1.7 and 2.6 times the measured."}, "notes": ["BoltzTraP2 interpolated the bands from 2587 irreducible k-points. The sums over the Fermi surface are at 300 K, without spin–orbit coupling. The plasma frequency is Drude's, unscreened. All electrons are taken to have one mean free path λ, which isn't calculated. Correlations that make electrons heavier are left out."], "values": {"plasma_frequency_eV": 3.97, "rms_fermi_velocity_1e5_m_per_s": 5.81, "resistivity_times_mean_free_path_1e-16_ohm_m2": 19.8, "lowest_plasma_frequency_eV": 2.67, "highest_plasma_frequency_eV": 5.7, "resistivity_times_mean_free_path_along_best_axis_1e-16_ohm_m2": 10.7, "resistivity_times_mean_free_path_along_worst_axis_1e-16_ohm_m2": 36.6}, "structure": {"cell": {"a": 3.988, "b": 22.646, "c": 5.509}, "sites": [["Sn", "4a", 0, 0.097, 0], ["Sn", "4a", 0, 0.3052, 0.0019], ["Se", "4a", 0, 0.2956, 0.502], ["Se", "4a", 0, 0.4878, 0.4974], ["S", "4a", 0, 0.1145, 0.5023]], "relaxed_in": "r²SCAN+rVV10", "starting_structure": "a calculated one from the Alexandria database"}, "ground_state": {"method": "r²SCAN+rVV10", "program": "dft", "energy_above_hull_meV_per_atom": 124, "magnetic_order": "none"}, "notes_on_the_results": {"notes": ["The plasma frequency is 5.70 eV along c, 2.77 along a and 2.67 along b, with a root mean square of 3.97. On their own k-mesh, these sums have 0.44 states per eV and atom at the Fermi level.", "The resistivity times λ is 10.7 × 10⁻¹⁶ Ω m² along c, 32.7 along a and 36.6 along b, with a harmonic mean of 19.8.", "The remaining notes are on the crystal's structure and ground state.", "The crystal's structure is within 0.1 Å of space group Cmcm."]}, "run_times": {"this_property": ["r²SCAN+rVV10 single point with band energies, 10 runs (10 atoms, 200 k-points): from 13 s (bands at 68 k-points) to 2.0 min (bands at 1,294 k-points) on 16 vCPUs (Intel Xeon), summing to 9.3 min.", "BoltzTraP2, band interpolation and Boltzmann transport, 5 runs (10 atoms, 5 bands): from 3 s (68 irreducible k-points) to 38 s (2,587 irreducible k-points) on 4 vCPUs (AMD EPYC), summing to 54 s.", "Together these used 2.5 vCPU-hours."]}}